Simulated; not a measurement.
{"fragment": "C2H4", "formula": "C2H4", "covered_by": "AlCl*, 6 in the cell, or 5.9 a nm²", "face": "RhAl(110)", "about": "Part of a network of reactions for the thermal atomic layer deposition of RhAl on itself. The slab was cut from the crystal at rev-vdW-DF2's lattice (a = 2.990 Å), and is 6.4 Å thick, with its lowest 50% of atoms held and Al and Rh outermost. In rev-vdW-DF2 it had the lowest surface energy of 8 endings of 5 low-index faces that aren't polar, each in its smallest cell, at chemical potentials midway between those of the film's equilibria with its two neighbouring solids. In rev-vdW-DF2's tests of this slab with Cl, CO and an adatom, a finer k-mesh than the energies' moved an energy of adsorption by up to 0.04 eV (2.3%), a wider cell (where the site was the same) by 0.009 eV (0.5%), and more held layers by 0.06 eV (3.7%), where the percentages are of those energies' mean size.", "method": "Plane-wave PAW DFT in our DFT code. rev-vdW-DF2 made the structures and vibrations, from starts that learned potentials proposed, and r²SCAN+rVV10, optB88-vdW and RPBE are single points on those structures. optB88-vdW is close kin to rev-vdW-DF2, so their agreement shows little. RPBE has no dispersion, so it binds large fragments too weakly, to the slab and to each other. A star marks what is adsorbed. Energies are electronic, with no zero-point energy unless they say so. PET-MAD ran with D3 dispersion. The slab is Al32Rh32, with its lowest 32 atoms held, in a cell of 1.01 nm² by 22.5 Å, with a dipole correction. Its k-mesh is 2×2 shifted for structures and 3×3 for energies, which are extrapolated from a Gaussian smearing of 0.2 eV. Each energy had a search for lower electronic states. rev-vdW-DF2's also tested for a magnet, and the other methods have spin only where it found one. In a bond or a structure the slab's atoms are marked (s) and the layer's (l), and z is from the slab's highest atom under the layer alone. Atoms count as bonded within 1.22 times the sum of their covalent radii plus 0.1 Å, and hollows of different stacking aren't told apart. Wavenumbers are with the slab held still, so by the reduced mass the stretch of a bond to one of its atoms is too low, by up to about half where that atom is much the lighter. The layer is held still too, so the stretch of a heavy atom's bond to one of its light atoms can be several times too low. The layer's copies are spectators, and whatever the equation names is added to them. Every structure has that same count, which stay whole on the slab but are arranged anew, and its energy is taken against the layer alone, as its own search arranged it, which needn't be the lowest way. What is added can squeeze the spectators into the rest of a small cell, which can cost more than on a wide face at this coverage. Only a metal atom that is added, bare or in a complex, may bond to spectators, and not if one of its ligands is their like. Any other bond to one counts as another species, and so as another step. Whether such a layer would form, or last at a process's temperature, isn't tested here.", "the_layer_alone_in_rev-vdW-DF2": {"copies_by_their_bonds": {"Al to 2 Al and 2 Rh": 6}, "contacts_of_bonding_length_between_copies": {"Al–Cl": 4, "Al–Al": 4}}, "known_errors": ["Against 9 binding energies of H, O and small molecules on Ru, Rh and Ir, derived from measurements, the mean absolute error was 0.33 eV (29% of the mean size) in rev-vdW-DF2, 0.49 (43%) in r²SCAN+rVV10, 0.33 (29%) in optB88-vdW and 0.29 (25%) in RPBE. In rev-vdW-DF2, all of them were too strong. RPBE's error is mostly that of NH₃ and two alkanes, which it binds too weakly or not at all. In rev-vdW-DF2, 7 differences between them of over 0.2 eV (0.61 on average) were 25% off, and 100% had the right sign. So rev-vdW-DF2 missed our pass mark (0.2 eV and 25%, with differences under 50% off and 85% right in sign). Trends between faces are barely tested. No measured case had a halogen, a precursor or a large ligand, or was on Mo or a compound.", "That check is of clean faces. Among spectators only two values were checked, water's binding among O on Ru and CO's barrier to burning among O on Rh (with 0.44 of a layer, against the measured 0.5), and the mean absolute error was 0.18 eV (20% of the mean size) in rev-vdW-DF2, 0.33 (37%) in r²SCAN+rVV10, 0.18 (21%) in optB88-vdW and 0.27 (30%) in RPBE. These are too few for a pass.", "A lower arrangement may exist. A fragment that is no step's reactant has seldom had such a start.", "Of 161 random states and tops on covered faces, a search twice as long from another seed found one lower by over 0.1 eV for 29 (18%), by 1.12 eV at most, and only a higher one for 25. It found one for 1 of the 2 that had none.", "In 14 random cases with no spin in the narrower cells, VASP's r²SCAN+rVV10 gave the saddles' heights over their two ends within 0.008 eV of this program's on average (1.0% of their mean size), and 0.04 eV at worst."], "search": "The learned potential PET-MAD relaxed 72 starts, and then 32 changes to the lowest. Some were set aside, as it bonded to a spectator (21 starts); a spectator broke up (6 starts). Another learned potential relaxed the lowest again. DFT relaxed 3 of the proposed structures.", "reaction": "C2H4(g) → C2H4*", "its_energy_eV": {"covered": {"rev-vdW-DF2": -0.59, "r²SCAN+rVV10": -0.62, "optB88-vdW": -0.56, "RPBE": 0.45, "range": "1.07 eV, 193% of their mean size (0.06 eV without RPBE)", "signs": "differ, but only by RPBE's"}, "clean": {"rev-vdW-DF2": -1.1, "r²SCAN+rVV10": -1.27, "optB88-vdW": -1.03, "RPBE": -0.45}}, "rise_from_the_clean_face_eV": {"rev-vdW-DF2": 0.51, "r²SCAN+rVV10": 0.65, "optB88-vdW": 0.47, "RPBE": 0.9, "range": "0.43 eV, 68% of their mean size (0.18 eV without RPBE)", "signs": "agree"}, "in_rev-vdW-DF2": {"bonded": "C to 1 Rh (×2)", "bonded_on_the_clean_face": "C to 1 Rh (×2)", "bonds_to_the_slab_Å": {"C1–Rh(s)": [2.23], "C4–Rh(s)": [2.22]}, "own_bonds_Å": {"C1–H2": 1.09, "C1–H3": 1.09, "C1–C4": 1.41, "C4–H5": 1.09, "C4–H6": 1.09}, "bader_charge_e": -0.16, "bader_charges_e": {"C1": -0.13, "H2": 0.04, "H3": 0.02, "C4": -0.13, "H5": 0.02, "H6": 0.02}, "work_function_eV": {"the_layer_alone": 4.82, "with_it": 4.75}, "wavenumbers_cm-1": "115 131 132 305 438 689 840 864 954 979 1184 1195 1375 1446 2998 2999 3072 3093", "to_the_nearest_spectators_Å": ["H2–Cl(l) 2.80", "H3–Al(l) 3.42", "H6–Al(l) 3.43"], "structure_Å": "C1 0.00 0.00 2.16; H2 -0.11 -1.04 2.45; H3 0.97 0.44 2.43; C4 -1.14 0.83 2.16; H5 -1.03 1.88 2.44; H6 -2.10 0.39 2.45; Rh(s) -0.59 0.40 0.05; Cl(l) 1.62 -2.63 4.00; Al(l) 4.12 -0.84 2.02; Al(l) -5.25 1.67 2.06"}, "run_times": ["a search for a fragment's layers with the learned potential PET-MAD (86 atoms): 1,918 s on 16 vCPUs (AMD EPYC).", "anneals by molecular dynamics, and relaxations with a learned potential, and not DFT (76 atoms): 115 s on one shared H100.", "relaxations with a learned potential, and not DFT, 2 runs (76 to 82 atoms): 1 to 2 s each on one shared H100.", "rev-vdW-DF2 relaxation of a slab in our DFT code, 8 runs (76 to 82 atoms): 40 to 218 s each on 16 vCPUs (AMD EPYC, Intel Xeon).", "rev-vdW-DF2 single point on a slab in our DFT code, with a search for lower electronic states, 4 runs (76 to 82 atoms): 18 to 468 s each on 16 vCPUs (AMD EPYC, Intel Xeon).", "a search for a fragment's poses with the learned potential PET-MAD (70 atoms): 115 s on 16 vCPUs (AMD EPYC).", "a search for a fragment's poses among spectators with the learned potential PET-MAD (82 atoms): 466 s on 16 vCPUs (Intel Xeon).", "r²SCAN+rVV10 single point on a slab in our DFT code, with a search for lower electronic states, 2 runs (76 to 82 atoms): 84 to 87 s each on 16 vCPUs (AMD EPYC).", "optB88-vdW single point on a slab in our DFT code, with a search for lower electronic states, 2 runs (76 to 82 atoms): 31 to 35 s each on 16 vCPUs (AMD EPYC).", "RPBE single point on a slab in our DFT code, with a search for lower electronic states, 2 runs (76 to 82 atoms): 54 to 61 s each on 16 vCPUs (Intel Xeon).", "rev-vdW-DF2 force constants of an adsorbate by finite differences in our DFT code (82 atoms): 395 s on 16 vCPUs (AMD EPYC)."]}